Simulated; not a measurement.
{"formula": "CaFeO2", "space_group": "P-42_1m", "property": "vacancy", "of": {"defect": "Ca vacancy", "charge": 0}, "method": {"name": "r²SCAN+U (U = 2.5 eV on Fe) supercell, relaxed in a fixed cell", "program": "dft", "known_error": ""}, "notes": ["Only the neutral defect was calculated, though in a crystal with a gap a charged one may cost less.", "The remaining notes are on the crystal's structure and ground state.", "In our tests on oxides, the gap in r²SCAN with a U missed measured ones by 0.5 eV on average, and was about as often too wide as too narrow.", "r²SCAN+U can choose the wrong magnetic order, or give one to a crystal that really has none."], "caution": "Some of these results are doubtful; see the notes after them.", "values": {"formation_energy_with_its_atom_put_in_its_element_eV": null, "element_as": null, "change_of_net_moment_muB": null}, "structure": {"cell": {"a": 5.507, "c": 3.379}, "sites": [["Ca", "2c", 0, 0.5, 0.4164], ["Fe", "2a", 0, 0, 0], ["O", "4e", 0.222, 0.722, 0.8883]], "relaxed_in": "r²SCAN+U (U = 2.5 eV on Fe)", "starting_structure": "a calculated one from the Materials Project"}, "ground_state": {"method": "r²SCAN+U", "program": "dft", "energy_above_hull_meV_per_atom": 35, "magnetic_order": "antiferromagnetic"}, "notes_on_the_results": {"notes": ["Those differ slightly, which adds to the error of any difference between the runs, and can by itself fail a check.", "Its energy isn't settled. One Ca lies 6.5 Å away, about as far as the supercell reaches, yet its bond to one O, which is 4.7 Å from the defect, goes from 2.48 to 2.79 Å. So the distortion may be that of the defect and its copies together, and a lone one's may differ. In a supercell of 64 atoms that repeats every 10.3 Å, the calculation gave 6.32 eV for the vacancy, against fcc Ca (space group Fm-3m). A lone vacancy's energy in this crystal may be very different, so nothing here counts as a value. A learned potential (PET-OMat) gave DFT its first guess. Two further starting structures for DFT had a new bond between two of the vacancy's anions. One of those gave the lowest form, though those anions moved apart again.", "The remaining notes are on the crystal's structure and ground state.", "The lowest calculated mixture of competing phases rests on the fitted energy of Fe, with which that metal's compounds are usually off by 0.1 eV for each of its atoms, and seldom by over 0.3. Alloys and other metal-rich compounds of Fe are left out in r²SCAN+U, and one of them might lower the mixture."]}, "run_times": {"this_property": ["The learned potential PET-OMat, relaxations of a supercell with a vacancy (63 atoms, 1 defect position): 49 s on 16 vCPUs (AMD EPYC).", "r²SCAN+U relaxation in a fixed cell, 11 runs (2×2×2 k-mesh, spin-polarised): from 68 s (63 atoms, 7 steps) to 6.1 min (63 atoms, 12 steps) on 16 vCPUs, summing to 28 min.", "r²SCAN+U single point, 2 runs (16 atoms, spin-polarised): 15 s (32 k-points) and 19 s (108 k-points) on 4 vCPUs (Intel Xeon).", "r²SCAN+U relaxation in a fixed cell (63 atoms, 2×2×2 k-mesh, spin-polarised, 7 steps): 9.7 min on 16 vCPUs (Intel Xeon).", "r²SCAN+U single point, 2 runs (63 atoms, 3×3×3 k-mesh, spin-polarised): 78 s to 2.5 min each on 16 vCPUs (Intel Xeon).", "Together these used 11 vCPU-hours.", "Its runs, timed or not, include those on the perfect crystal, but not any shared ones behind its element's energy."]}}